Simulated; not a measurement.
{"material": "amorphous Sb₁₁Se₈₂S₇", "nominal_atomic_percent": {"S": 7.0, "Sb": 11.0, "Se": 82.0}, "how_its_cells_were_made": "A learned potential (a NEP) cooled 6 melts of about 100 atoms (starting temperature 1200 K) at 0.7 K/ps, under 0.3 GPa, and another, PET-MAD, annealed them. VASP, in r²SCAN+rVV10 without spin, then relaxed each glass's atoms and volume at 0 K. The melts were cooled under a load, which was chosen to bring six trial glasses near their measured densities. So fast a quench leaves more disorder than a real glass has, and the composition may really crystallise or unmix.", "cells": 6, "density": {"method": "The volume that VASP's r²SCAN+rVV10 gave after the learned potential's quench.", "known_error": "It was about 4% under the measured density in 32 chalcogenide glasses and films.", "g_per_cm3": 4.4}, "thermal_conductivity": {"method": "Calculated by the harmonic theory of Allen and Feldman, in r²SCAN+rVV10 without spin, by our plane-wave PAW DFT code. That relaxed each cell's atoms again at its volume, to 0.003 eV/Å, and found its force constants by perturbation theory, at 300 eV and Γ. They were interpolated to 4×4×4 wavevectors, with the long-ranged forces of the Born charges. Those forces are left out in cells 3 and 4, where the filled and empty levels at that k-point, which may be a defect's, lie within 0.5 eV, and the levels there are smeared by 0.05 eV. A mode's diffusivity sums its couplings to the others by the heat flux, and we gave that sum's delta function a Gaussian's standard deviation of 0.33 to 0.36 meV, which is four spacings of the lower half of the modes. The modes have Bose–Einstein statistics, and the structure is frozen at every temperature. Anharmonicity, the long free paths of sound waves, any electrons' heat and a film's interfaces are left out.", "known_error": "It usually reads low, and it failed its check on changes. For about 35 chalcogenide glasses and films at room temperature, it gave a median of about 0.75 of the measured value, and 0.6 to 1.15 for eight in ten. Most bulk selenides read about 0.7, as did Ge₂Sb₂Te₅, the best-measured film, while one laboratory's films and two Te-rich glasses mostly read high. It followed the changes among bulk Ge–Ga–Se glasses, but among like tellurides it did worse than assuming none. Other temperatures are unchecked, and many such glasses soften or crystallise below 600 K.", "numerical_tests": "In tests on about ten chalcogenide cells, another k-point moved the value at 300 K by up to 4%, and the recommended 500 eV by about 1% at most. Leaving out the Born charges' forces lowered it by 2 to 6%. VASP's force constants, with our own sum, gave 7% more in one cell. Twice the atoms moved GeSe₂'s by −1 ± 3%.", "cautions": ["Some of these results are doubtful; see the notes after them."], "at_300_k_w_per_m_k": 0.132, "its_standard_error_over_the_cells": 0.003, "by_cell_at_300_k_w_per_m_k": {"1": 0.14, "2": 0.131, "3": 0.136, "4": 0.128, "5": 0.119, "6": 0.137}, "thermal_diffusivity_at_300_k_mm2_per_s": 0.101, "by_temperature_w_per_m_k": {"100 K": 0.123, "150 K": 0.128, "200 K": 0.13, "250 K": 0.131, "300 K": 0.132, "400 K": 0.132, "500 K": 0.133, "600 K": 0.133}, "notes_on_the_results": {"cautions": ["In cell 1, some interpolated modes away from Γ are imaginary, and are left out."]}}, "minimum_thermal_conductivity": {"method": "Cahill and Pohl's formula, for comparison, with the speeds of sound from Voigt's averages of VASP's r²SCAN+rVV10 elastic constants. For those a learned potential proposed how the ions follow a strain.", "known_error": "It reads high. For about 35 chalcogenides, the value at 300 K was a median 1.3 times the measured one, and 1.1 to 2.1 for eight in ten. Such cells' Young's moduli average about 14% under the measured ones, so the speeds are probably a little low.", "longitudinal_and_transverse_speeds_km_per_s": [2.08, 1.12], "at_300_k_w_per_m_k": 0.24, "at_high_temperature_w_per_m_k": 0.25}, "thermodynamics": {"method": "Our harmonic sums over the same r²SCAN+rVV10 modes of our DFT code, at constant volume.", "known_error": "They weren't checked against measurements. They leave out anharmonicity, expansion, the glass transition and the configurational entropy.", "heat_capacity_j_per_g_k": {"100 K": 0.226, "150 K": 0.262, "200 K": 0.281, "250 K": 0.29, "300 K": 0.296, "400 K": 0.302, "500 K": 0.305, "600 K": 0.306}, "vibrational_entropy_at_300_k_j_per_k_and_mole_of_atoms": 44.1, "zero_point_energy_mev_per_atom": 24.6}, "vibrations": {"method": "Our sums over the same harmonic r²SCAN+rVV10 modes and Allen–Feldman diffusivities of our DFT code, with the cells pooled. A participation ratio is 1 where all atoms share a mode's energy equally.", "known_error": "They weren't checked against measurements. In four cells of various glasses, VASP's wavenumbers agreed within about 5 cm⁻¹ (root mean square). So small a cell describes the lowest band poorly, and overstates a localised mode's participation ratio.", "columns": ["per cent of the modes", "their mean diffusivity in mm²/s", "per cent of the conductivity at 300 K", "their mean participation ratio at Γ", "per cent of the infrared intensity at Γ, by the Born charges of cells 1, 2, 5 and 6"], "by_wavenumber_per_cm": {"0 to 50": [21.0, 0.256, 55.7, 0.48, 4.1], "50 to 100": [26.9, 0.12, 33.0, 0.42, 13.8], "100 to 150": [16.1, 0.045, 7.2, 0.22, 14.3], "150 to 200": [7.8, 0.017, 1.3, 0.08, 29.5], "200 to 250": [14.2, 0.015, 2.0, 0.1, 20.4], "250 to 300": [10.3, 0.008, 0.8, 0.07, 9.4], "300 to 350": [2.1, 0.002, 0.0, 0.02, 6.4], "350 to 400": [1.2, 0.0, 0.0, 0.02, 1.8], "400 to 450": [0.2, 0.0, 0.0, 0.02, 0.2], "500 to 550": [0.1, 0.0, 0.0, 0.02, 0.2]}}, "run_times": ["r²SCAN+rVV10 relaxation, perturbation theory with a field and Allen–Feldman sums in our DFT code, 4 runs (97 to 104 atoms): 1,020 to 2,812 s each on 16 vCPUs (AMD EPYC).", "r²SCAN+rVV10 relaxation, perturbation theory and Allen–Feldman sums in our DFT code, 2 runs (97 to 103 atoms): 737 to 1,170 s each on 16 vCPUs (AMD EPYC)."]}